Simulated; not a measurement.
{"formula": "In3GaN4", "space_group": "Cm", "property": "phonon spectrum", "method": {"name": "harmonic phonons by finite displacements in r²SCAN", "program": "The DFT code for the forces and phonopy 4.13 for the interpolation, with our own scripts for the force constants and sums", "known_error": "In our tests of r²SCAN on insulators without moments, the highest optical frequency at Γ, without any longitudinal shift, was typically 1.3% from the measured one (91 crystals) and the entropy at 298 K 1.2% (62), with nine in ten within about 6 and 4%, but one soft polar mode was 30% too low."}, "notes": ["The force constants are from frozen waves at 14 distinct wavevectors, on a superlattice that is at least 13 Å across.", "The LO–TO splitting is from Born charges and ε∞ found by perturbation theory with r²SCAN.", "The optical frequencies at Γ are without the shift of the longitudinal modes.", "The sums over the modes are given whether or not the crystal survives to each temperature, and leave out anharmonicity and thermal expansion.", "An instability between the calculated wavevectors could be missed, as could a weak one to a uniform strain.", "The Debye temperature is that of a Debye spectrum with the same mean frequency, and can lie far from the usual one, which rests on the sound waves.", "The dispersion's lines are in the reciprocal axes of the conventional cell, and run from Γ up to the wave that doubles the primitive cell. A point with * is interpolated, which is least sure for the lowest branches, and can make a real mode imaginary. At ζ = 0 the longitudinal modes have their shift for that direction.", "Wavevectors q are in the reciprocal axes of the conventional cell."], "caution": "The crystal's structure or ground state is in some doubt; see the notes after the results.", "values": {"has_imaginary_modes": false, "highest_frequency_cm-1": 647, "optical_frequencies_at_gamma_cm-1": [90, 91, 107, 111, 123, 142, 241, 261, 262, 429, 466, 468, 501, 503, 510, 518, 543, 548, 600, 610, 618], "highest_longitudinal_frequency_at_gamma_cm-1": 636, "frequencies_at_zone_boundary_cm-1": {"q = (1, 0, 0)": [66, 68, 75, 80, 92, 125, 146, 158, 169, 194, 228, 245, 428, 467, 495, 496, 510, 519, 551, 573, 580, 602, 619, 643], "q = (0, 0, 1/2)": [74, 77, 84, 90, 105, 139, 145, 151, 165, 193, 219, 236, 435, 484, 497, 503, 520, 538, 543, 556, 596, 604, 625, 631], "q = (1, 0, 1/2)": [76, 78, 83, 90, 103, 140, 142, 150, 168, 196, 217, 236, 435, 487, 496, 504, 522, 523, 543, 568, 589, 607, 614, 647], "q = (1/2, 1/2, 1/2)": [88, 102, 107, 113, 122, 134, 149, 175, 226, 241, 254, 261, 477, 485, 502, 516, 530, 541, 558, 574, 579, 596, 616, 621], "q = (1/2, 1/2, 0)": [97, 106, 129, 133, 139, 154, 158, 176, 218, 226, 235, 243, 492, 495, 511, 516, 540, 556, 564, 583, 588, 591, 606, 619]}, "dispersion_cm-1": {"(ζ, 0, 0)": {"ζ = 0": [0, 0, 0, 90, 91, 107, 111, 123, 142, 241, 261, 263, 429, 468, 501, 503, 510, 517, 542, 548, 581, 602, 618, 632], "ζ = 1/4*": [21, 22, 48, 88, 91, 105, 110, 132, 143, 238, 258, 259, 429, 468, 500, 501, 510, 515, 548, 549, 584, 601, 618, 635], "ζ = 1/2": [41, 42, 85, 89, 92, 100, 115, 144, 148, 227, 247, 254, 429, 467, 498, 498, 510, 515, 550, 558, 587, 600, 619, 641], "ζ = 3/4*": [57, 58, 80, 85, 95, 120, 135, 145, 163, 210, 234, 248, 428, 467, 496, 496, 510, 518, 550, 567, 584, 601, 619, 643], "ζ = 1": [66, 68, 75, 80, 92, 125, 146, 158, 169, 194, 228, 245, 428, 467, 495, 496, 510, 519, 551, 573, 580, 602, 619, 643]}, "(0, ζ, 0)": {"ζ = 0": [0, 0, 0, 90, 91, 107, 111, 123, 143, 241, 261, 262, 461, 466, 468, 503, 504, 518, 543, 544, 600, 606, 610, 618], "ζ = 1/4*": [67, 71, 92, 114, 123, 132, 144, 152, 183, 227, 247, 251, 467, 476, 502, 507, 521, 538, 559, 583, 592, 599, 608, 622], "ζ = 1/2": [96, 106, 127, 128, 143, 150, 169, 176, 208, 224, 240, 245, 489, 499, 509, 519, 538, 555, 570, 576, 591, 591, 605, 620], "ζ = 3/4*": [96, 104, 113, 116, 134, 139, 161, 168, 193, 203, 219, 228, 475, 483, 506, 518, 538, 542, 566, 567, 587, 609, 610, 622], "ζ = 1": [66, 68, 75, 80, 92, 125, 146, 158, 169, 194, 228, 245, 428, 467, 495, 496, 510, 519, 551, 573, 580, 602, 619, 643]}, "(0, 0, ζ)": {"ζ = 0": [0, 0, 0, 90, 91, 107, 111, 123, 142, 241, 261, 262, 429, 467, 493, 501, 510, 515, 542, 548, 591, 602, 612, 631], "ζ = 1/8*": [22, 23, 47, 90, 96, 106, 113, 127, 142, 238, 256, 259, 430, 469, 498, 500, 512, 515, 544, 548, 592, 603, 613, 632], "ζ = 1/4*": [44, 45, 92, 92, 102, 104, 124, 138, 141, 227, 243, 250, 433, 474, 499, 505, 515, 520, 546, 549, 594, 605, 616, 633], "ζ = 3/8*": [63, 65, 90, 97, 103, 131, 140, 140, 151, 210, 226, 240, 435, 481, 498, 505, 518, 532, 544, 554, 596, 605, 622, 632], "ζ = 1/2": [74, 77, 84, 90, 105, 139, 145, 151, 165, 193, 219, 236, 435, 484, 497, 503, 520, 538, 543, 556, 596, 604, 625, 631]}}, "density_of_states": {"bin_width_cm-1": 40, "percent_of_modes": [0, 3, 14, 13, 5, 9, 4, 0, 0, 0, 1, 4, 13, 10, 11, 10, 0]}, "mean_frequency_cm-1": 351, "mean_frequency_by_element_cm-1": {"In": 163, "Ga": 212, "N": 526}, "debye_temperature_of_the_mean_frequency_K": 672, "widest_gap_cm-1": 165, "branch_groups": [{"branches": 12, "range_cm-1": [0, 263], "kinetic_energy_percent": {"In": 71, "Ga": 23}}, {"branches": 12, "range_cm-1": [428, 647], "kinetic_energy_percent": {"N": 94}}], "zero_point_energy_meV_per_atom": 65.2, "vibrational_free_energy_meV_per_atom": {"50 K": 65, "100 K": 63, "200 K": 52, "298 K": 34, "600 K": -57, "1000 K": -233}, "vibrational_entropy_J_per_K_mol_atoms": {"50 K": 1.7, "100 K": 6.0, "200 K": 14.2, "298 K": 21.0, "600 K": 36.0, "1000 K": 48.2}, "isochoric_heat_capacity_J_per_K_mol_atoms": {"50 K": 3.9, "100 K": 8.8, "200 K": 15.1, "298 K": 19.0, "600 K": 23.1, "1000 K": 24.3}, "isochoric_specific_heat_at_298_K_J_per_g_K": 0.324, "mean_on_site_force_constant_N_per_m": {"In": 252, "Ga": 225, "N": 238}, "rms_displacement_along_one_axis_at_298_K_Å": {"In": 0.07, "Ga": 0.068, "N": 0.074}, "rms_displacement_along_one_axis_at_0_K_Å": {"In": 0.034, "Ga": 0.037, "N": 0.052}, "rms_displacement_by_axis_at_298_K_Å": {"In": {"a": 0.071, "b": 0.07, "c": 0.07}, "Ga": {"a": 0.066, "b": 0.069, "c": 0.066}, "N": {"a": 0.074, "b": 0.074, "c": 0.073}}}, "structure": {"cell": {"a": 12.681, "b": 3.449, "c": 5.992, "beta": 117.93}, "sites": [["In", "2a", 0, 0, 0], ["In", "2a", 0.2441, 0, 0.9068], ["In", "2a", 0.4888, 0, 0.4893], ["Ga", "2a", 0.7457, 0, 0.4176], ["N", "2a", 0.1947, 0, 0.2137], ["N", "2a", 0.4337, 0, 0.0975], ["N", "2a", 0.6827, 0, 0.6624], ["N", "2a", 0.9213, 0, 0.5933]], "relaxed_in": "r²SCAN", "starting_structure": "an ordered model of a disordered alloy, made by putting other elements into a structure from the Materials Project or the Crystallography Open Database and relaxing it with the learned potential PET-OMat"}, "ground_state": {"method": "r²SCAN", "program": "dft", "energy_above_hull_meV_per_atom": 47, "magnetic_order": "none"}, "notes_on_the_results": {"notes": ["The zone's boundary is listed only where a wave doubles the cell. The softest mode there has 83% of its kinetic energy on In, and moves the atoms mostly along b.", "The remaining notes are on the crystal's structure and ground state.", "Another structure of this formula, one from the Materials Project in space group P6_3mc, lies 26 meV per atom below the crystal.", "In r²SCAN, a gap as narrow as this crystal's is often half the real one, or less."]}, "run_times": {"this_property": ["r²SCAN single point, 54 runs: from 21 s (8 atoms, 512 k-points) to 6.4 min (32 atoms, 128 k-points) on 4 vCPUs, summing to 1.8 h.", "r²SCAN single point, 208 runs: from 7 s (8 atoms, 512 k-points) to 1.9 min (32 atoms, 128 k-points) on 16 vCPUs, summing to 2.0 h.", "r²SCAN single point, 21 runs (32 atoms, 128 k-points): 4 s each on one H100 GPU, summing to 81 s.", "r²SCAN DFPT permittivity and Born charges with their ground state (8 atoms, 384 k-points, further k-points of its own for the field's response): 45 s on 16 vCPUs (AMD EPYC).", "phonopy, phonon spectrum and thermal properties from given force constants (8 atoms): 4 s on 4 vCPUs (AMD EPYC).", "phonopy, phonon density of states from given force constants (8 atoms): 4 s on 4 vCPUs (Intel Xeon).", "phonopy, phonon dispersion from given force constants (8 atoms): 2 s on 4 vCPUs (AMD EPYC).", "Together these used 39 vCPU-hours and 81 s of an H100."]}}